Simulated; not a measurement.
{"formula": "MgCl2", "space_group": "R-3m", "property": "Seebeck coefficient against doping and temperature", "of": {"carriers": "electrons"}, "method": {"name": "Boltzmann equation at a constant relaxation time, on r²SCAN's bands with spin–orbit coupling and without rVV10", "program": "The DFT code and BoltzTraP2 26.3.1", "known_error": "In our only tests with gaps over 1 eV in r²SCAN, on three oxides and TiCoSb, whose gaps reach 2.2 eV, it fell short of all 14 measured coefficients, typically by a third."}, "notes": ["BoltzTraP2 interpolated the bands from 122 k-points that symmetry leaves distinct, and misses further points near the edges by about 1 meV.", "Each mass is that of one parabolic band with as many electrons and the same conductivity or Seebeck coefficient.", "The values without an axis are for grains of all orientations side by side.", "While one sign of carrier conducts, the coefficient depends on how the relaxation time changes with energy, and not on its length. The second set of values has scattering in proportion to the density of states, which in doped crystals missed measurements by more, nearly always falling short, and sometimes had the wrong sign.", "The highest power factor is sought among the dopings of 10¹⁷ to 10²¹ per cm³ that give the coefficient the carriers' own sign, and leave the Fermi level within 0.5 eV of the gap.", "Doping only moves the Fermi level in the static crystal's bands, which is crude at 10²¹ per cm³. Phonon drag and polarons are left out, and whether the crystal can be so doped or so heated isn't calculated.", "The remaining notes are on the crystal's structure and ground state.", "The gap of a halide in r²SCAN+rVV10 is typically 25 to 35% too narrow, by our tests."], "caution": "Some of these results are doubtful; see the notes after them.", "values": {"net_doping_per_cm3": [1e+18, 1e+19, 1e+20, 1e+21], "seebeck_coefficient_microvolt_per_K": {"300 K": [-371, -184, -54, null], "600 K": [-461, -267, -102, null], "900 K": [-515, -319, -141, null]}, "seebeck_coefficient_with_scattering_by_density_of_states_microvolt_per_K": {"300 K": [-322, -143, -33, null], "600 K": [-412, -220, -67, null], "900 K": [-464, -269, -97, null]}, "seebeck_coefficient_by_axis_microvolt_per_K": {"a": {"300 K": [-371, -184, -54, null], "600 K": [-461, -267, -102, null], "900 K": [-515, -319, -142, null]}, "c": {"300 K": [-370, -183, -54, null], "600 K": [-460, -266, -101, null], "900 K": [-513, -317, -139, null]}}, "conductivity_over_relaxation_time_1e18_per_ohm_m_s": {"300 K": [0.072, 0.72, 6.8, null], "600 K": [0.07, 0.7, 6.7, null], "900 K": [0.068, 0.68, 6.5, null]}, "conductivity_over_relaxation_time_by_axis_1e18_per_ohm_m_s": {"a": {"300 K": [0.078, 0.77, 7.3, null], "600 K": [0.075, 0.75, 7.2, null], "900 K": [0.073, 0.73, 7.0, null]}, "c": {"300 K": [0.062, 0.61, 5.7, null], "600 K": [0.06, 0.6, 5.6, null], "900 K": [0.058, 0.58, 5.5, null]}}, "fermi_level_above_the_conduction_band_bottom_eV": {"300 K": [-0.04, 0.03, 0.19, null], "600 K": [-0.15, -0.02, 0.18, null], "900 K": [-0.27, -0.08, 0.16, null]}, "conductivity_mass_in_electron_masses": {"300 K": [0.39, 0.39, 0.42, null], "600 K": [0.4, 0.4, 0.42, null], "900 K": [0.41, 0.41, 0.43, null]}, "seebeck_mass_in_electron_masses": {"300 K": [0.38, 0.39, 0.39, null], "600 K": [0.39, 0.39, 0.4, null], "900 K": [0.39, 0.39, 0.4, null]}, "highest_power_factor_over_relaxation_time_1e10_W_per_m_K2_s": {"300 K": 2.6, "600 K": 7.2, "900 K": 13}, "doping_at_that_power_factor_per_cm3": {"300 K": 2e+19, "600 K": 6e+19, "900 K": 1e+20}, "seebeck_coefficient_at_that_power_factor_microvolt_per_K": {"300 K": -130, "600 K": -134, "900 K": -131}, "gap_of_these_bands_eV": 6.42}, "structure": {"cell": {"a": 3.624, "c": 17.513}, "sites": [["Mg", "3a", 0, 0, 0], ["Cl", "6c", 0, 0, 0.2553]], "relaxed_in": "r²SCAN+rVV10", "starting_structure": "a calculated one from the Materials Project"}, "ground_state": {"method": "r²SCAN+rVV10", "program": "dft", "energy_above_hull_meV_per_atom": 0, "magnetic_order": "none"}, "notes_on_the_results": {"notes": ["The bands have a gap of 6.42 eV, against a gap of 6.43 eV without spin–orbit coupling.", "Within 0.3 eV of their bottom, the conduction bands have minima at Γ (one valley).", "A null Seebeck coefficient at one doping is where the Fermi level would lie over 0.5 eV beyond the gap, which wasn't calculated."]}, "run_times": {"this_property": ["r²SCAN single point, 2 runs (3 atoms): 5 s (196 k-points) and 6 s (700 k-points) on 4 vCPUs (AMD EPYC).", "r²SCAN single point with band energies, 2 runs (3 atoms, 196 k-points): 5 s (bands at 4 k-points) and 6 s (bands at 98 k-points) on 4 vCPUs (AMD EPYC).", "r²SCAN+SOC single point with band energies, 3 runs (3 atoms, 196 k-points): from 5 s (bands at 80 k-points) to 15 s (bands at 62 k-points) on 4 vCPUs, summing to 29 s.", "BoltzTraP2, band interpolation and Boltzmann transport (3 atoms, 6 bands, 122 irreducible k-points): 9 s on 4 vCPUs (Intel Xeon).", "BoltzTraP2, band interpolation and search for valleys (3 atoms, 6 bands, 122 irreducible k-points): 5 s on 4 vCPUs (Intel Xeon).", "Together these used 4.3 vCPU-minutes."]}}